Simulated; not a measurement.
{"formula": "Ca3Ag4Bi4", "space_group": "Immm", "property": "relaxed structure and formation energy", "method": {"name": "r²SCAN+rVV10", "program": "our DFT code"}, "notes": ["A learned potential took the relaxation's first steps, and DFT finished it. No distortion of lower symmetry was looked for, except any that an order of spins or orbitals brings, so the crystal may be unstable against one.", "The hull is built from a list of measured and predicted phases of these elements, in the same method. Most of those were relaxed by a learned potential and then loosely by DFT, which in a few left the potential's cell as it was.", "In our tests the cohesive energies of 22 transition metals missed by 0.4 eV per atom on average, and a compound carries its elements' errors in proportion.", "Without spin–orbit coupling, which lowers free atoms of Tl, Pb, Bi and Po, the cohesive energy is too high.", "The states at the Fermi level are averaged over about 0.1 eV.", "A label such as Ca1 counts that element's sites, in the structure's order.", "The formation energy is relative to fcc Ca, fcc Ag and rhombohedral Bi.", "Our list of phases has no other structure of this formula, so none was compared."], "structure": {"cell": {"a": 4.772, "b": 7.628, "c": 15.781}, "sites": [["Ca", "2a", 0, 0, 0], ["Ca", "4j", 0.5, 0, 0.3727], ["Ag", "8l", 0, 0.3045, 0.3263], ["Bi", "4h", 0, 0.2067, 0.5], ["Bi", "4i", 0, 0, 0.217]], "relaxed_in": "r²SCAN+rVV10", "before_relaxation": {"source": "a calculated one from the Alexandria database", "space_group": "Immm", "cell": {"a": 4.85, "b": 7.728, "c": 15.993}, "sites": [["Ca", "2a", 0, 0, 0], ["Ca", "4j", 0.5, 0, 0.371], ["Ag", "8l", 0, 0.3, 0.3254], ["Bi", "4h", 0, 0.2053, 0.5], ["Bi", "4i", 0, 0, 0.2135]]}}, "values": {"formation_energy_eV_per_atom": -0.472, "energy_above_hull_meV_per_atom": 59, "cohesive_energy_eV_per_atom": 3.15, "band_gap_eV": 0.0, "states_at_fermi_level_per_eV_per_atom": 0.22, "unenhanced_sommerfeld_coefficient_mJ_per_K2_per_mol_of_atoms": 0.51, "density_g_per_cm3": 8.02, "volume_Å3_per_atom": 26.11, "magnetic_order": "none", "formation_energy_with_spin_orbit_eV_per_atom": -0.455, "band_gap_with_spin_orbit_eV": 0.0, "states_at_fermi_level_with_spin_orbit_per_eV_per_atom": 0.17, "dimensions_of_bonding": 3, "is_polar": false, "nearest_neighbours_Å": {"Ag–Bi": 2.84, "Ca–Bi": 3.27, "Ca–Ag": 3.41}, "neighbours": {"Ca1": "6 Bi (4 at 3.27 and 2 at 3.42 Å)", "Ca2": "6 Ag (4 at 3.41 and 2 at 3.48 Å), 6 Bi (2 at 3.43 and 4 at 3.50 Å) and 1 Ca at 4.02 Å [2 more Bi at 4.07 Å]", "Ag": "4 Bi (1 at 2.84, 1 at 2.89 and 2 at 2.90 Å), 1 Ag at 2.98 Å and 3 Ca (2 at 3.41 and 1 at 3.48 Å)", "Bi1": "2 Ag at 2.84 Å (150° apart), 1 Bi at 3.15 Å and 6 Ca (2 at 3.27 and 4 at 3.50 Å)", "Bi2": "6 Ag (2 at 2.89 and 4 at 2.90 Å) and 3 Ca (1 at 3.42 and 2 at 3.43 Å) [2 more Ca at 4.07 Å]"}, "lowest_mixture_of_other_formulas": [{"formula": "CaAgBi", "space_group": "P6_3mc", "share_of_atoms": 0.818, "formation_energy_eV_per_atom": -0.65, "structure_is_from": "the Materials Project"}, {"formula": "Ag", "share_of_atoms": 0.091}, {"formula": "Bi", "share_of_atoms": 0.091}], "energy_above_that_mixture_meV_per_atom": 59}, "notes_on_the_results": {"notes": ["The values with spin–orbit coupling rest on a further run, with no atom moved. All the others leave it out. In our tests on six compounds, our DFT code and VASP differed by 0.01 eV per atom on average in the coupling's effect on the formation energy. The coupling's change in the states at the Fermi level is only rough, above all near a band's edge, since its tetrahedra aren't corrected for the bands' curvature.", "No lower state came from starting with parallel spins.", "Its electrons could fill whole bands, but these overlap the next by at least 0.92 eV."], "on_the_method": {"known_error": "On compounds with a large volume per atom in our tests, it missed measured formation enthalpies by 0.06 eV per atom and volumes by 1.7% on average. Its competing phases and elements may have used any of our builds. Put on one zero, their energies agreed within 0.13 meV per atom in nine of ten, but about one magnetic run in fifty ended in another state."}}, "run_times": {"relaxation_and_ground_state": ["The learned potential PET-MAD, first guess at the structure, which DFT may not use (11 atoms): 10 s on 4 vCPUs (AMD EPYC).", "Our DFT code, r²SCAN+rVV10 single point, 2 runs (11 atoms): 11 s (135 k-points, light settings) and 21 s (45 k-points, spin-polarised) on 4 vCPUs (AMD EPYC).", "Our DFT code, r²SCAN+rVV10 single point, 3 runs (11 atoms): from 6 s (135 k-points, spin-polarised, light settings) to 14 s (384 k-points) on 16 vCPUs (AMD EPYC), summing to 29 s.", "Our DFT code, r²SCAN+rVV10 relaxation (11 atoms, 135 k-points, 5 steps): 12 s on 16 vCPUs (Intel Xeon).", "Our DFT code, r²SCAN+rVV10 single point with band energies (11 atoms, 160 k-points, bands at 175 k-points): 17 s on 16 vCPUs (AMD EPYC).", "Our DFT code, r²SCAN+rVV10 single point with density of states (11 atoms, 72 k-points, 576-point k-mesh for the density of states): 14 s on 16 vCPUs (AMD EPYC).", "Our DFT code, r²SCAN+rVV10+SOC single point with density of states (11 atoms, 72 k-points, 576-point k-mesh for the density of states): 46 s on 16 vCPUs (AMD EPYC).", "Together these used 34 vCPU-minutes."]}}